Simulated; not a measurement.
{"formula": "SrPdGe2", "space_group": "R-3m", "property": "relaxed structure and formation energy", "method": {"name": "r²SCAN", "program": "dft", "known_error": "On alloys and other crystals with few anions or none in our tests, it missed measured formation enthalpies by 0.05 eV per atom and volumes by 1.5% on average. Its competing phases and elements may have used any of our builds. Put on one zero, their energies agreed within 0.13 meV per atom in nine of ten, but about one magnetic run in fifty ended in another state."}, "notes": ["A learned potential took the relaxation's first steps, and DFT finished it. No distortion of lower symmetry was looked for, except any that an order of spins or orbitals brings, so the crystal may be unstable against one.", "The hull is built from a list of measured and predicted phases of these elements, in the same method. Most of those were relaxed by a learned potential and then loosely by DFT, which in a few left the potential's cell as it was.", "In our tests the cohesive energies of 22 transition metals missed by 0.4 eV per atom on average, and a compound carries its elements' errors in proportion.", "The states at the Fermi level are averaged over about 0.1 eV.", "The formation energy is relative to fcc Sr (ferromagnetic in r²SCAN, unlike the real metal; the moments lower that metal by about 8 meV per Sr atom), fcc Pd (ferromagnetic in r²SCAN, unlike the real metal; the moments lower that metal by about 10 meV per Pd atom) and diamond Ge."], "structure": {"cell": {"a": 4.26, "c": 16.8}, "sites": [["Sr", "3a", 0, 0, 0], ["Pd", "3b", 0, 0, 0.5], ["Ge", "6c", 0, 0, 0.212]], "relaxed_in": "r²SCAN", "before_relaxation": {"source": "a calculated one from the Alexandria database", "space_group": "R-3m", "cell": {"a": 4.301, "c": 16.817}, "sites": [["Sr", "3a", 0, 0, 0], ["Pd", "3b", 0, 0, 0.5], ["Ge", "6c", 0, 0, 0.213]]}}, "values": {"formation_energy_eV_per_atom": -0.653, "energy_above_hull_meV_per_atom": 33, "cohesive_energy_eV_per_atom": 4.07, "band_gap_eV": 0.0, "states_at_fermi_level_per_eV_per_atom": 0.27, "unenhanced_sommerfeld_coefficient_mJ_per_K2_per_mol_of_atoms": 0.63, "density_g_per_cm3": 6.4, "volume_Å3_per_atom": 22.0, "magnetic_order": "none", "dimensions_of_bonding": 3, "is_polar": false, "nearest_neighbours_Å": {"Pd–Ge": 2.57, "Sr–Ge": 3.19}, "neighbours": {"Sr": "8 Ge (6 at 3.19 and 2 at 3.56 Å)", "Pd": "6 Ge at 2.57 Å", "Ge": "3 Pd at 2.57 Å, 3 Ge at 2.89 Å and 4 Sr (3 at 3.19 and 1 at 3.56 Å)"}, "shortest_distances_of_other_pairs_Å": {"Sr–Pd": 3.73}, "lowest_mixture_of_other_formulas": [{"formula": "Sr2PdGe3", "space_group": "Fmmm", "share_of_atoms": 0.375, "formation_energy_eV_per_atom": -0.753, "structure_is_from": "Alexandria"}, {"formula": "SrPd2Ge2", "space_group": "I4/mmm", "share_of_atoms": 0.312, "formation_energy_eV_per_atom": -0.731, "structure_is_from": "the Materials Project"}, {"formula": "SrPdGe3", "space_group": "I4mm", "share_of_atoms": 0.312, "formation_energy_eV_per_atom": -0.561, "structure_is_from": "the Materials Project"}], "energy_above_that_mixture_meV_per_atom": 33}, "notes_on_the_results": {"notes": ["Another structure of this formula, one built by analogy with a form of SrNiGe₂, in space group Cmcm, lies 14 meV per atom below the crystal. That structure has a formation energy of −0.668 eV per atom and 21.7 Å³ per atom, and is listed with 8 atoms in its primitive cell. On its own mesh of k-points, that structure's gap is zero in r²SCAN.", "No moments survive from a start with parallel spins."]}, "run_times": {"relaxation_and_ground_state": ["The learned potential PET-MAD, first guess at the structure, which DFT may not use (4 atoms): 10 s on 4 vCPUs (AMD EPYC).", "r²SCAN single point, 3 runs (4 atoms): from 7 s (320 k-points, light settings) to 10 s (320 k-points, spin-polarised, light settings) on 4 vCPUs (Intel Xeon), summing to 25 s.", "r²SCAN relaxation (4 atoms, 500 k-points, 4 steps): 18 s on 4 vCPUs (Intel Xeon).", "r²SCAN relaxation (4 atoms, 2,560 k-points, 5 steps): 15 s on 16 vCPUs (Intel Xeon).", "r²SCAN single point with band energies (4 atoms, 675 k-points, bands at 264 k-points): 18 s on 4 vCPUs (Intel Xeon).", "Together these used 8.7 vCPU-minutes."]}}